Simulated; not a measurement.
{"material": "Ta on Ga₂AsSb(110)", "family": "semiconductors under one contact", "design": {"semiconductor": "Ga2AsSb", "face": "(110)", "contact": "Ta"}, "name": "Ta on Ga₂AsSb(110)", "semiconductor": "Ga2AsSb", "semiconductor_face": "(110)", "contact": "Ta", "contact_structure": "bcc", "contact_space_group": "Im-3m", "spin": "none, so any magnetic order is left out", "terminating_element": null, "segregated_element": null, "method": "Periodic cells of alternating semiconductor and contact, each with two interfaces and its own orientation of the contact, which takes the strain. The learned potential PET-MAD chose each cell's endings and arrangement. Our DFT code then relaxed all but the semiconductor's middle in r²SCAN (PAW, 480 eV). A barrier joins r²SCAN's Fermi level to the bulk's HSE06 band edges through the electrostatic potential in that middle, with spin–orbit coupling in the valence edge. It and the interface energy are means of the cell's two interfaces. The interface energy is against the bulk semiconductor and the strained contact, whose strain energy is the learned potential's, at the chemical potentials given, which are in the middle of any range that is left free, and against the pure element for any added atoms. That with no reservoir has each cell at the potentials that favour it least, of those that the two crystals allow with the difference between the two mixed elements held as given. A relaxation has settled once its forces are under 0.12 eV/Å and the next step promises under 0.03 eV, or once they are under 0.35 eV/Å and two steps have gained under 0.03 eV.", "check_against_measurements": {"summary": "The calculated electron barriers were compared with 84 published values, for cleanly laid metals and a few silicides on 16 semiconductors, and their difference between two semiconductors under one contact was 0.42 eV off (root mean square), or 0.38 eV without two partly finished cases. Diamond, SiC, GaN and ZnO were then set aside, as their barriers had been 0.6 to 1.2 eV off in separate checks of changing the contact, and on the other eleven it was 0.30 eV off, against 0.58 eV for predicting none, with barriers that were 0.16 eV too low on average, and nearly 0.4 eV on ZnS, ZnTe and CdTe. The difference between two contacts on one III–V crystal was worse than predicting none, and so was that between two nitrides or other such compounds on Si or Ge. On Ge, counting a later comparison, six of the seven contacts that were calculated under 0.35 eV measure 0.49 to 0.60. The ordered alloys, InAs, GaSb, AlSb, AlP, BP, BAs, BeTe, CdSe, the polar faces of CdS, compound contacts on any of these but Si and Ge, hole barriers, interface energies and the effect of changing the face are unchecked.", "properties": {"electron barrier": {"bar": "missed, with an error in a change of 0.42 eV, against a bar of 0.40 and 1.50 for predicting no change, once two partly finished cases are counted", "least_change_taken_as_resolved": "0.45 eV"}}, "failed": {"a barrier's change between two contacts on one III–V crystal": "an error in a change of 0.22 eV, against a bar of 0.40 and 0.17 for predicting no change", "a barrier's change between two nitrides or other such compounds on Si or Ge": "an error in a change of 0.36 eV, against a bar of 0.40 and 0.26 for predicting no change"}}, "notes": ["arsenic's chemical potential is against its layers as r²SCAN relaxed them, which lie much further apart than in grey arsenic", "every interface is clean and at 0 K; the search lets the outer 3 to 4 Å of each crystal mix, which for a reactive metal can take up most or all of the contact, as that may be only 11 Å thick", "the search is short and can miss the lowest arrangement, and the barriers have no image lowering or band bending", "the k-mesh is shifted to leave out the zone's centre, so states at a band's very edge aren't sampled; a negative barrier means that the Fermi level lies in the band, and its size is rough", "VASP supplied the band edges' small steps from the k-mesh to the true extrema, and the spin–orbit shift", "the two mixed elements' chemical potentials differ as the energies of formation of GaAs and GaSb do, or as nearly as the contact allows", "Ga₂AsSb is an ordered crystal, which stands for the alloy with equal parts", "a parent compound's calculated gap is 0.2 to 0.4 eV too narrow, so this crystal's is probably narrower than the real alloy's"], "caution": "Some of these results are doubtful; see the notes after them.", "electron_barrier_eV": 0.11, "hole_barrier_eV": 0.31, "hse06_band_gap_eV": 0.41, "interface_energy_J_per_m2": 0.73, "interface_energy_with_no_reservoir_J_per_m2": 0.79, "values_are": "means over the cells", "cells_without_a_result": 0, "barrier_standard_error_eV": 0.08, "barrier_standard_error_is": "from the 0.14 eV by which such a contact's cells usually scatter", "chemical_potentials_against_the_elements_eV": {"Ga": -0.2, "As": -0.63, "Sb": -0.2, "Ta": 0.0}, "cells": [{"contact_face": "(100)", "contact_strains_percent": [3.2, -2.7], "area_angstrom2": 98.6, "formula": "As30Ga50Sb24Ta71", "electron_barrier_eV": 0.07, "hole_barrier_eV": 0.34, "interface_energy_J_per_m2": 0.57, "k_mesh": [4, 4, 1], "largest_force_eV_per_angstrom": 0.085, "relaxation_settled": true, "thickest_mixed_layer_angstrom": 0.5, "contact_atoms": 71, "contact_atoms_over_3.6_angstrom_from_the_semiconductors": 36, "structure_from_the_learned_potential": {"lattice_angstrom": [[8.351, 5.905, 0.0], [-8.351, 5.905, 0.0], [-1.869, -4.498, 39.198]], "species": ["Ta", "Ta", "Ta", "Ta", "Ta", "Ta", "Ta", "Ta", "Ta", "Ga", "Ta", "Ta", "Ta", "Ta", "Ta", "Ta", "Ta", "Ta", "As", "As", "Ga", "As", "As", "As", "Ga", "Sb", "Sb", "Ga", "Ga", "Sb", "Ga", "Ga", "Sb", "As", "Ga", "As", "Ga", "As", "As", "Ga", "Ga", "Ga", "Ga", "Ga", "Ga", "Sb", "Sb", "Sb", "Sb", "As", "Ga", "As", "Ga", "As", "Ga", "As", "Ga", "Ga", "Sb", "Ga", "Sb", "Ga", "Sb", "Ga", "Sb", "As", "Ga", "As", "Ga", "As", "Ga", "As", "Ga", "Ga", "Sb", "Ga", "Sb", "Ga", "Sb", "Ga", "Sb", "As", "Ga", "As", "Ga", "As", "Ga", "As", "Ga", "Ga", "Sb", "Ga", "Sb", "Ga", "Sb", "Ga", "Sb", "As", "As", "As", "Ga", "As", "Ga", "Ga", "Ga", "Ga", "Sb", "Sb", "Ga", "Ga", "Sb", "Ga", "Sb", "As", "As", "As", "Ga", "Ga", "Ga", "As", "As", "Ta", "Ta", "Ta", "Ta", "Ta", "Ta", "Ta", "Ta", "Ta", "Ta", "Ta", "Ta", "Ta", "Ta", "Ta", "Ta", "Ta", "Ta", "Ta", "Ta", "Ta", "Ta", "Ta", "Ta", "Ta", "Ta", "Ta", "Ta", "Ta", "Ta", "Ta", "Ta", "Ta", "Ta", "Ta", "Ta", "Ta", "Ta", "Ta", "Ta", "Ta", "Ta", "Ta", "Ta", "Ta", "Ta", "Ta", "Ta", "Ta", "Ta", "Ta", "Ta", "Ta", "Ta"], "cartesian_positions_angstrom": [[-2.6, 5.592, -16.399], [2.028, 6.323, -16.422], [4.85, 4.319, -16.404], [6.775, 6.94, -16.36], [0.19, 3.68, -16.367], [3.894, 8.944, -16.342], [1.11, 10.863, -16.302], [-0.771, 8.297, -16.299], [-5.385, 7.632, -16.234], [4.387, 6.631, -15.079], [2.526, 4.179, -14.773], [-0.202, 5.989, -14.791], [0.622, 1.388, -14.692], [-1.257, 10.674, -14.685], [-3.031, 7.975, -14.654], [-4.914, 5.255, -14.569], [-2.078, 3.128, -14.559], [1.619, 8.474, -14.549], [-2.495, 5.528, -13.746], [0.285, 3.783, -13.525], [-5.354, 7.732, -13.519], [3.937, 8.841, -13.537], [1.058, 10.846, -13.467], [4.76, 4.537, -13.505], [-0.726, 8.35, -13.471], [1.954, 7.265, -11.799], [6.37, 7.49, -11.8], [-4.264, 5.613, -11.657], [4.251, 5.95, -11.376], [-2.139, 7.463, -11.392], [-0.067, 5.719, -11.284], [0.052, 11.835, -11.273], [-6.155, 7.42, -11.123], [-4.148, 4.32, -9.481], [2.098, 8.853, -9.592], [0.044, 10.302, -9.361], [-2.082, 2.944, -9.505], [4.207, 4.567, -9.326], [-0.056, 4.386, -9.258], [-2.096, 9.075, -9.346], [2.122, 3.254, -9.239], [-4.174, 5.735, -7.368], [0.022, 11.71, -7.291], [-0.015, 5.85, -7.254], [4.176, 5.877, -7.229], [2.076, 7.416, -7.36], [6.287, 7.384, -7.326], [-2.123, 7.388, -7.328], [-6.23, 7.374, -7.306], [-4.176, 4.429, -5.22], [2.088, 8.96, -5.22], [0.0, 10.334, -5.22], [-2.088, 8.96, -5.22], [0.0, 4.429, -5.22], [-2.088, 3.055, -5.22], [4.176, 4.429, -5.22], [2.088, 3.055, -5.22], [-4.176, 5.803, -3.132], [2.088, 7.381, -3.132], [0.0, 11.708, -3.132], [-2.088, 7.381, -3.132], [0.0, 5.803, -3.132], [6.264, 7.381, -3.132], [4.176, 5.803, -3.132], [-6.264, 7.381, -3.132], [-4.176, 4.429, -1.044], [2.088, 8.96, -1.044], [0.0, 10.334, -1.044], [-2.088, 8.96, -1.044], [0.0, 4.429, -1.044], [-2.088, 3.055, -1.044], [4.176, 4.429, -1.044], [2.088, 3.055, -1.044], [-4.176, 5.803, 1.044], [2.088, 7.381, 1.044], [0.0, 11.708, 1.044], [-2.088, 7.381, 1.044], [0.0, 5.803, 1.044], [6.264, 7.381, 1.044], [4.176, 5.803, 1.044], [-6.264, 7.381, 1.044], [-4.176, 4.429, 3.132], [2.088, 8.96, 3.132], [0.0, 10.334, 3.132], [-2.088, 8.96, 3.132], [0.0, 4.429, 3.132], [-2.088, 3.055, 3.132], [4.176, 4.429, 3.132], [2.088, 3.055, 3.132], [-4.176, 5.803, 5.22], [2.088, 7.381, 5.22], [0.0, 11.708, 5.22], [-2.088, 7.381, 5.22], [0.0, 5.803, 5.22], [6.264, 7.381, 5.22], [4.176, 5.803, 5.22], [-6.264, 7.381, 5.22], [-0.012, 4.409, 7.26], [0.065, 10.277, 7.279], [4.147, 4.466, 7.29], [2.094, 3.14, 7.195], [-4.199, 4.422, 7.371], [-2.085, 9.04, 7.256], [-2.119, 3.123, 7.25], [2.107, 8.818, 7.464], [0.099, 11.79, 9.202], [6.251, 7.275, 9.21], [-6.187, 7.488, 9.252], [4.045, 5.871, 9.327], [0.04, 5.67, 9.359], [-1.975, 7.425, 9.349], [-4.171, 5.832, 9.446], [1.927, 7.422, 9.821], [-0.216, 4.174, 11.65], [4.222, 4.698, 11.662], [0.573, 11.188, 11.668], [-1.248, 8.546, 11.671], [2.542, 2.196, 11.741], [-3.065, 6.154, 11.775], [3.526, 9.33, 11.8], [6.182, 7.363, 11.874], [1.157, 8.833, 12.794], [6.604, 5.031, 12.903], [-5.44, 5.685, 12.902], [0.152, 1.793, 12.923], [3.848, 7.018, 12.966], [-2.544, 3.769, 12.944], [-0.666, 6.343, 13.069], [1.988, 4.511, 13.052], [-3.549, 8.423, 13.072], [2.464, 2.125, 14.534], [0.621, 11.248, 14.526], [-1.2, 8.681, 14.567], [3.413, 9.337, 14.588], [-3.078, 6.046, 14.598], [1.586, 6.716, 14.615], [4.347, 4.768, 14.622], [6.212, 7.358, 14.625], [-0.294, 4.07, 14.631], [0.186, 1.769, 16.217], [2.028, 4.401, 16.254], [3.897, 7.044, 16.241], [-5.417, 5.722, 16.202], [-3.545, 8.343, 16.237], [6.689, 5.059, 16.221], [-2.613, 3.764, 16.234], [-0.762, 6.388, 16.248], [1.094, 9.009, 16.22], [0.644, 11.299, 17.882], [2.493, 2.112, 17.888], [4.358, 4.74, 17.897], [3.415, 9.338, 17.89], [-3.077, 6.052, 17.889], [-1.208, 8.682, 17.899], [6.21, 7.366, 17.889], [-0.292, 4.087, 17.903], [1.566, 6.715, 17.915], [1.106, 9.008, 19.557], [-5.387, 5.726, 19.539], [-3.517, 8.352, 19.54], [3.881, 7.04, 19.562], [-2.612, 3.766, 19.542], [-0.748, 6.388, 19.56], [6.68, 5.069, 19.542], [0.169, 1.793, 19.537], [2.03, 4.42, 19.55], [1.547, 6.728, 21.243], [3.415, 9.331, 21.215], [-3.054, 6.05, 21.22], [4.355, 4.718, 21.217], [6.173, 7.376, 21.2], [-0.303, 4.108, 21.218], [-1.157, 8.69, 21.232], [0.652, 11.306, 21.209], [2.514, 2.135, 21.16]]}, "structure_relaxed_in_r2scan": {"lattice_angstrom": [[8.351, 5.905, 0.0], [-8.351, 5.905, 0.0], [-1.942, -4.489, 39.228]], "species": ["Ta", "Ta", "Ta", "Ta", "Ta", "Ta", "Ta", "Ta", "Ta", "Ga", "Ta", "Ta", "Ta", "Ta", "Ta", "Ta", "Ta", "Ta", "As", "As", "Ga", "As", "As", "As", "Ga", "Sb", "Sb", "Ga", "Ga", "Sb", "Ga", "Ga", "Sb", "As", "Ga", "As", "Ga", "As", "As", "Ga", "Ga", "Ga", "Ga", "Ga", "Ga", "Sb", "Sb", "Sb", "Sb", "As", "Ga", "As", "Ga", "As", "Ga", "As", "Ga", "Ga", "Sb", "Ga", "Sb", "Ga", "Sb", "Ga", "Sb", "As", "Ga", "As", "Ga", "As", "Ga", "As", "Ga", "Ga", "Sb", "Ga", "Sb", "Ga", "Sb", "Ga", "Sb", "As", "Ga", "As", "Ga", "As", "Ga", "As", "Ga", "Ga", "Sb", "Ga", "Sb", "Ga", "Sb", "Ga", "Sb", "As", "As", "As", "Ga", "As", "Ga", "Ga", "Ga", "Ga", "Sb", "Sb", "Ga", "Ga", "Sb", "Ga", "Sb", "As", "As", "As", "Ga", "Ga", "Ga", "As", "As", "Ta", "Ta", "Ta", "Ta", "Ta", "Ta", "Ta", "Ta", "Ta", "Ta", "Ta", "Ta", "Ta", "Ta", "Ta", "Ta", "Ta", "Ta", "Ta", "Ta", "Ta", "Ta", "Ta", "Ta", "Ta", "Ta", "Ta", "Ta", "Ta", "Ta", "Ta", "Ta", "Ta", "Ta", "Ta", "Ta", "Ta", "Ta", "Ta", "Ta", "Ta", "Ta", "Ta", "Ta", "Ta", "Ta", "Ta", "Ta", "Ta", "Ta", "Ta", "Ta", "Ta", "Ta"], "cartesian_positions_angstrom": [[-2.576, 5.581, -16.436], [2.06, 6.313, -16.456], [4.882, 4.281, -16.429], [6.766, 6.934, -16.428], [0.235, 3.645, -16.436], [3.923, 8.918, -16.362], [1.134, 10.828, -16.338], [-0.732, 8.254, -16.327], [-5.317, 7.582, -16.31], [4.426, 6.6, -15.073], [2.564, 4.175, -14.858], [-0.152, 5.944, -14.84], [0.646, 1.352, -14.825], [-1.279, 10.692, -14.729], [-3.002, 7.954, -14.655], [-4.869, 5.212, -14.55], [-2.033, 3.114, -14.605], [1.642, 8.456, -14.601], [-2.432, 5.51, -13.747], [0.367, 3.691, -13.619], [-5.366, 7.704, -13.544], [3.97, 8.779, -13.519], [1.047, 10.846, -13.512], [4.765, 4.483, -13.512], [-0.682, 8.348, -13.46], [1.907, 7.276, -11.823], [6.369, 7.56, -11.819], [-4.385, 5.561, -11.665], [4.237, 5.997, -11.397], [-2.329, 7.542, -11.458], [-0.196, 6.052, -10.97], [0.035, 11.852, -11.306], [-6.2, 7.448, -11.141], [-4.185, 4.351, -9.458], [2.069, 8.878, -9.599], [0.015, 10.331, -9.366], [-2.129, 2.962, -9.505], [4.191, 4.616, -9.316], [-0.088, 4.407, -9.22], [-2.124, 9.096, -9.36], [2.12, 3.281, -9.258], [-4.193, 5.754, -7.358], [0.02, 11.719, -7.291], [-0.041, 5.867, -7.223], [4.164, 5.895, -7.216], [2.056, 7.425, -7.368], [6.282, 7.39, -7.333], [-2.146, 7.406, -7.334], [-6.245, 7.401, -7.31], [-4.176, 4.429, -5.22], [2.088, 8.96, -5.22], [0.0, 10.334, -5.22], [-2.088, 8.96, -5.22], [0.0, 4.429, -5.22], [-2.088, 3.055, -5.22], [4.176, 4.429, -5.22], [2.088, 3.055, -5.22], [-4.176, 5.803, -3.132], [2.088, 7.381, -3.132], [0.0, 11.708, -3.132], [-2.088, 7.381, -3.132], [0.0, 5.803, -3.132], [6.264, 7.381, -3.132], [4.176, 5.803, -3.132], [-6.264, 7.381, -3.132], [-4.176, 4.429, -1.044], [2.088, 8.96, -1.044], [0.0, 10.334, -1.044], [-2.088, 8.96, -1.044], [0.0, 4.429, -1.044], [-2.088, 3.055, -1.044], [4.176, 4.429, -1.044], [2.088, 3.055, -1.044], [-4.176, 5.803, 1.044], [2.088, 7.381, 1.044], [0.0, 11.708, 1.044], [-2.088, 7.381, 1.044], [0.0, 5.803, 1.044], [6.264, 7.381, 1.044], [4.176, 5.803, 1.044], [-6.264, 7.381, 1.044], [-4.176, 4.429, 3.132], [2.088, 8.96, 3.132], [0.0, 10.334, 3.132], [-2.088, 8.96, 3.132], [0.0, 4.429, 3.132], [-2.088, 3.055, 3.132], [4.176, 4.429, 3.132], [2.088, 3.055, 3.132], [-4.176, 5.803, 5.22], [2.088, 7.381, 5.22], [0.0, 11.708, 5.22], [-2.088, 7.381, 5.22], [0.0, 5.803, 5.22], [6.264, 7.381, 5.22], [4.176, 5.803, 5.22], [-6.264, 7.381, 5.22], [-0.007, 4.414, 7.256], [0.103, 10.283, 7.265], [4.161, 4.446, 7.263], [2.09, 3.129, 7.2], [-4.168, 4.437, 7.368], [-2.052, 9.046, 7.242], [-2.103, 3.107, 7.285], [2.138, 8.808, 7.496], [0.183, 11.764, 9.228], [6.274, 7.172, 9.164], [-6.154, 7.507, 9.254], [4.055, 5.773, 9.354], [0.05, 5.657, 9.389], [-1.865, 7.493, 9.355], [-4.072, 5.948, 9.369], [1.984, 7.396, 9.854], [-0.224, 4.188, 11.682], [4.219, 4.673, 11.691], [0.517, 11.206, 11.705], [-1.307, 8.62, 11.69], [2.508, 2.197, 11.749], [-3.159, 6.203, 11.745], [3.482, 9.377, 11.848], [6.144, 7.383, 11.808], [1.131, 8.863, 12.864], [6.56, 5.085, 12.994], [-5.495, 5.709, 13.019], [0.1, 1.803, 12.984], [3.802, 7.036, 12.966], [-2.574, 3.793, 12.958], [-0.725, 6.364, 13.093], [1.963, 4.536, 13.101], [-3.598, 8.42, 13.186], [2.416, 2.118, 14.609], [0.579, 11.261, 14.615], [-1.236, 8.671, 14.609], [3.375, 9.325, 14.645], [-3.122, 6.047, 14.631], [1.542, 6.736, 14.653], [4.294, 4.781, 14.668], [6.172, 7.373, 14.668], [-0.331, 4.088, 14.657], [0.144, 1.783, 16.254], [1.99, 4.413, 16.266], [3.86, 7.041, 16.283], [-5.454, 5.718, 16.244], [-3.587, 8.339, 16.278], [6.638, 5.057, 16.269], [-2.65, 3.767, 16.25], [-0.806, 6.386, 16.27], [1.054, 9.013, 16.269], [0.598, 11.29, 17.919], [2.443, 2.119, 17.903], [4.312, 4.735, 17.924], [3.373, 9.328, 17.905], [-3.118, 6.04, 17.934], [-1.25, 8.67, 17.941], [6.175, 7.366, 17.914], [-0.324, 4.091, 17.924], [1.526, 6.71, 17.946], [1.075, 8.992, 19.578], [-5.424, 5.71, 19.538], [-3.57, 8.346, 19.54], [3.845, 7.034, 19.592], [-2.643, 3.753, 19.568], [-0.788, 6.37, 19.582], [6.638, 5.056, 19.538], [0.122, 1.794, 19.538], [1.984, 4.413, 19.581], [1.507, 6.71, 21.248], [3.39, 9.306, 21.224], [-3.1, 6.023, 21.212], [4.31, 4.716, 21.219], [6.137, 7.352, 21.204], [-0.343, 4.102, 21.22], [-1.197, 8.66, 21.227], [0.629, 11.291, 21.206], [2.457, 2.132, 21.167]]}}, {"contact_face": "(110)", "contact_strains_percent": [3.2, 3.2], "area_angstrom2": 49.3, "formula": "As10Ga24Sb11Ta36", "electron_barrier_eV": 0.19, "hole_barrier_eV": 0.23, "interface_energy_J_per_m2": 0.77, "rough_electron_barriers_at_the_semiconductors_upper_and_lower_faces_from_the_field_in_its_middle_eV": [0.28, 0.09], "depth_of_the_deepest_atom_whose_bonding_differs_from_the_bulks_angstrom": 4.0, "k_mesh": [4, 4, 1], "largest_force_eV_per_angstrom": 0.048, "relaxation_settled": true, "thickest_mixed_layer_angstrom": 0.0, "contact_atoms": 36, "contact_atoms_over_3.6_angstrom_from_the_semiconductors": 24, "structure_from_the_learned_potential": {"lattice_angstrom": [[0.0, 5.905, 0.0], [-8.351, 0.0, 0.0], [3.624, -1.131, 35.566]], "species": ["Ta", "Ta", "Ta", "Ta", "Ta", "Ta", "Ta", "Ta", "Ta", "Ta", "Ta", "Ta", "As", "As", "Sb", "Ga", "Ga", "Ga", "Ga", "Ga", "Sb", "Sb", "As", "Ga", "As", "Ga", "Ga", "Sb", "Ga", "Sb", "As", "Ga", "As", "Ga", "Ga", "Sb", "Ga", "Sb", "As", "Ga", "As", "Ga", "Ga", "Sb", "Ga", "Sb", "As", "As", "Ga", "Ga", "Ga", "Sb", "Sb", "Ga", "Ga", "Ga", "Ga", "Ta", "Ta", "Ta", "Ta", "Ta", "Ta", "Ta", "Ta", "Ta", "Ta", "Ta", "Ta", "Ta", "Ta", "Ta", "Ta", "Ta", "Ta", "Ta", "Ta", "Ta", "Ta", "Ta", "Ta"], "cartesian_positions_angstrom": [[-2.378, 4.079, -14.351], [-5.196, 6.067, -14.329], [-7.93, 2.1, -14.288], [-2.379, 1.135, -14.274], [-5.172, 3.106, -14.266], [-7.944, 5.063, -14.24], [-3.771, 5.104, -12.196], [-0.995, 3.147, -12.108], [-6.537, 1.026, -11.986], [-3.777, 2.147, -12.047], [-1.0, 6.098, -11.956], [-6.564, 3.979, -11.928], [-2.388, 4.303, -10.222], [-8.024, 2.079, -10.162], [-5.2, 5.394, -9.796], [-8.121, 4.868, -9.731], [-2.378, 1.732, -9.848], [-5.319, 2.508, -9.796], [-8.258, 5.698, -7.36], [-4.284, 5.917, -7.146], [-6.287, 1.646, -7.36], [-2.044, 1.318, -7.285], [-4.176, 4.429, -5.22], [-6.264, 3.055, -5.22], [-8.351, 4.429, -5.22], [-2.088, 3.055, -5.22], [-4.176, 5.803, -3.132], [-6.264, 1.476, -3.132], [-8.351, 5.803, -3.132], [-2.088, 1.476, -3.132], [-4.176, 4.429, -1.044], [-6.264, 3.055, -1.044], [-8.351, 4.429, -1.044], [-2.088, 3.055, -1.044], [-4.176, 5.803, 1.044], [-6.264, 1.476, 1.044], [-8.351, 5.803, 1.044], [-2.088, 1.476, 1.044], [-4.176, 4.429, 3.132], [-6.264, 3.055, 3.132], [-8.351, 4.429, 3.132], [-2.088, 3.055, 3.132], [-4.176, 5.803, 5.22], [-6.264, 1.476, 5.22], [-8.351, 5.803, 5.22], [-2.088, 1.476, 5.22], [-4.18, 4.439, 7.102], [-8.326, 4.241, 7.362], [-3.862, 6.703, 8.249], [-6.14, 2.92, 7.461], [-2.198, 3.013, 7.504], [-5.637, 5.202, 10.027], [-8.3, 1.675, 9.895], [-5.449, 2.371, 9.951], [-8.519, 4.804, 9.83], [-2.645, 3.01, 10.096], [-2.624, 5.97, 10.258], [-4.31, 1.025, 12.153], [-7.113, 3.1, 12.131], [-4.278, 3.954, 12.13], [-7.135, 0.134, 12.209], [-1.496, 4.846, 12.281], [-1.518, 1.921, 12.295], [-5.711, 1.991, 14.4], [-5.697, 4.942, 14.405], [-8.471, 3.941, 14.458], [-2.937, 0.016, 14.449], [-8.486, 0.997, 14.47], [-2.939, 2.972, 14.454], [-1.543, 4.923, 16.736], [-1.542, 1.972, 16.737], [-4.328, 0.997, 16.716], [-7.098, 0.005, 16.72], [-4.328, 3.948, 16.713], [-7.098, 2.959, 16.72], [-2.939, 0.002, 19.0], [-2.937, 2.954, 19.012], [-5.71, 1.966, 18.993], [-8.502, 0.99, 18.996], [-5.71, 4.922, 19.005], [-8.502, 3.946, 18.978]]}, "structure_relaxed_in_r2scan": {"lattice_angstrom": [[0.0, 5.905, 0.0], [-8.351, 0.0, 0.0], [3.625, -1.179, 35.639]], "species": ["Ta", "Ta", "Ta", "Ta", "Ta", "Ta", "Ta", "Ta", "Ta", "Ta", "Ta", "Ta", "As", "As", "Sb", "Ga", "Ga", "Ga", "Ga", "Ga", "Sb", "Sb", "As", "Ga", "As", "Ga", "Ga", "Sb", "Ga", "Sb", "As", "Ga", "As", "Ga", "Ga", "Sb", "Ga", "Sb", "As", "Ga", "As", "Ga", "Ga", "Sb", "Ga", "Sb", "As", "As", "Ga", "Ga", "Ga", "Sb", "Sb", "Ga", "Ga", "Ga", "Ga", "Ta", "Ta", "Ta", "Ta", "Ta", "Ta", "Ta", "Ta", "Ta", "Ta", "Ta", "Ta", "Ta", "Ta", "Ta", "Ta", "Ta", "Ta", "Ta", "Ta", "Ta", "Ta", "Ta", "Ta"], "cartesian_positions_angstrom": [[-2.366, 4.103, -14.356], [-5.196, 6.08, -14.334], [-7.931, 2.131, -14.321], [-2.358, 1.136, -14.307], [-5.184, 3.128, -14.302], [-7.953, 5.089, -14.284], [-3.786, 5.152, -12.189], [-1.005, 3.152, -12.107], [-6.516, 1.007, -12.016], [-3.8, 2.174, -12.092], [-1.014, 6.116, -12.01], [-6.569, 3.942, -11.986], [-2.39, 4.377, -10.164], [-8.026, 2.067, -10.166], [-5.268, 5.178, -9.722], [-8.125, 4.918, -9.813], [-2.44, 1.756, -9.88], [-5.276, 2.319, -9.793], [-8.255, 5.675, -7.403], [-4.262, 5.973, -7.072], [-6.286, 1.627, -7.35], [-2.022, 1.357, -7.33], [-4.176, 4.429, -5.22], [-6.264, 3.055, -5.22], [-8.351, 4.429, -5.22], [-2.088, 3.055, -5.22], [-4.176, 5.803, -3.132], [-6.264, 1.476, -3.132], [-8.351, 5.803, -3.132], [-2.088, 1.476, -3.132], [-4.176, 4.429, -1.044], [-6.264, 3.055, -1.044], [-8.351, 4.429, -1.044], [-2.088, 3.055, -1.044], [-4.176, 5.803, 1.044], [-6.264, 1.476, 1.044], [-8.351, 5.803, 1.044], [-2.088, 1.476, 1.044], [-4.176, 4.429, 3.132], [-6.264, 3.055, 3.132], [-8.351, 4.429, 3.132], [-2.088, 3.055, 3.132], [-4.176, 5.803, 5.22], [-6.264, 1.476, 5.22], [-8.351, 5.803, 5.22], [-2.088, 1.476, 5.22], [-4.172, 4.506, 7.141], [-8.345, 4.267, 7.413], [-3.779, 6.739, 8.37], [-6.159, 2.947, 7.453], [-2.209, 3.01, 7.486], [-5.619, 5.062, 10.061], [-8.345, 1.667, 9.917], [-5.529, 2.25, 9.986], [-8.477, 4.74, 9.915], [-2.726, 2.875, 10.135], [-2.587, 5.834, 10.3], [-4.31, 0.981, 12.185], [-7.115, 3.073, 12.18], [-4.257, 3.891, 12.213], [-7.125, 0.106, 12.222], [-1.484, 4.822, 12.37], [-1.538, 1.885, 12.357], [-5.705, 1.965, 14.442], [-5.702, 4.93, 14.45], [-8.449, 3.913, 14.506], [-2.947, 0.013, 14.498], [-8.453, 0.973, 14.502], [-2.942, 2.956, 14.507], [-1.516, 4.91, 16.79], [-1.529, 1.965, 16.796], [-4.319, 0.987, 16.765], [-7.074, -0.016, 16.757], [-4.329, 3.932, 16.772], [-7.089, 2.953, 16.759], [-2.933, -0.048, 19.052], [-2.938, 2.899, 19.066], [-5.693, 1.943, 19.037], [-8.503, 0.975, 19.045], [-5.693, 4.908, 19.04], [-8.507, 3.932, 19.022]]}}, {"contact_face": "(110)", "contact_strains_percent": [2.6, -4.3], "area_angstrom2": 98.6, "formula": "As24Ga46Sb24Ta76", "electron_barrier_eV": 0.06, "hole_barrier_eV": 0.35, "interface_energy_J_per_m2": 0.84, "rough_electron_barriers_at_the_semiconductors_upper_and_lower_faces_from_the_field_in_its_middle_eV": [0.2, -0.09], "k_mesh": [4, 2, 1], "largest_force_eV_per_angstrom": 0.094, "relaxation_settled": true, "thickest_mixed_layer_angstrom": 0.5, "contact_atoms": 76, "contact_atoms_over_3.6_angstrom_from_the_semiconductors": 45, "structure_from_the_learned_potential": {"lattice_angstrom": [[4.176, 5.905, 0.0], [-12.527, 5.905, 0.0], [3.203, -0.164, 37.811]], "species": ["Ta", "Ta", "Ta", "Ta", "Ta", "Ta", "Ta", "Ta", "Ta", "Ta", "Ta", "Ta", "Ta", "Ta", "Ta", "Ta", "Ta", "Ta", "Ta", "Ta", "Ta", "Ta", "Ta", "Ta", "Ta", "Ta", "As", "As", "Ga", "Ga", "Ga", "Sb", "Sb", "Ga", "Sb", "Sb", "As", "As", "As", "As", "Ga", "Ga", "Ga", "Ga", "Ga", "Ga", "Ga", "Ga", "Sb", "Sb", "Sb", "Sb", "As", "Ga", "As", "Ga", "As", "Ga", "As", "Ga", "Ga", "Sb", "Ga", "Sb", "Ga", "Sb", "Ga", "Sb", "As", "Ga", "As", "Ga", "As", "Ga", "As", "Ga", "Ga", "Sb", "Ga", "Sb", "Ga", "Sb", "Ga", "Sb", "As", "Ga", "As", "Ga", "As", "Ga", "As", "Ga", "Ga", "Sb", "Ga", "Sb", "Ga", "Sb", "Ga", "Sb", "As", "As", "As", "As", "Ga", "Ga", "Ga", "Ga", "Ga", "Sb", "Ga", "Sb", "Ga", "Ga", "Ga", "Ga", "Sb", "As", "Ta", "Ta", "Ta", "Ta", "Ta", "Ta", "Sb", "Ta", "Ta", "Ta", "Ta", "Ta", "As", "Ta", "Ta", "Ta", "Ta", "Ta", "Ta", "Ta", "Ta", "Ta", "Ta", "Ta", "Ta", "Ta", "Ta", "Ta", "Ta", "Ta", "Ta", "Ta", "Ta", "Ta", "Ta", "Ta", "Ta", "Ta", "Ta", "Ta", "Ta", "Ta", "Ta", "Ta", "Ta", "Ta", "Ta", "Ta", "Ta", "Ta", "Ta", "Ta"], "cartesian_positions_angstrom": [[-3.794, 3.783, -16.32], [-0.232, 6.937, -16.324], [-2.568, 9.268, -16.292], [1.98, 4.713, -16.305], [-7.653, 11.046, -16.305], [-8.315, 8.309, -16.288], [-3.173, 6.522, -16.272], [-8.952, 5.583, -16.269], [-1.542, 1.534, -16.287], [-11.206, 7.897, -16.274], [-6.07, 6.068, -16.243], [-0.899, 4.238, -16.261], [-5.44, 8.766, -16.208], [-1.345, 8.089, -14.152], [-4.914, 4.878, -14.0], [-10.07, 6.727, -13.989], [-9.441, 9.496, -13.99], [3.764, 6.29, -13.993], [0.928, 5.821, -13.944], [-2.016, 5.387, -13.916], [-7.263, 7.214, -13.91], [-2.679, 2.703, -13.925], [-7.836, 4.432, -13.868], [-6.598, 9.965, -13.868], [-4.324, 7.568, -13.828], [0.206, 3.131, -13.82], [-0.011, 7.347, -11.989], [-5.851, 8.591, -11.857], [-8.531, 10.756, -11.744], [-3.358, 5.036, -11.704], [-9.131, 5.606, -11.715], [-2.648, 8.456, -11.773], [-6.202, 5.817, -11.684], [-0.563, 4.883, -11.664], [-10.47, 8.212, -11.695], [-1.231, 1.673, -11.648], [-4.009, 4.307, -9.394], [-8.499, 4.68, -9.331], [-8.313, 10.318, -9.329], [-0.037, 4.411, -9.287], [-6.207, 9.006, -9.388], [-2.166, 9.242, -9.335], [-1.968, 2.874, -9.3], [-10.442, 9.073, -9.239], [-4.12, 5.764, -7.338], [-8.326, 11.702, -7.267], [-0.077, 5.834, -7.274], [-8.366, 5.888, -7.214], [-6.216, 7.347, -7.367], [-2.123, 7.456, -7.381], [-10.46, 7.394, -7.281], [-2.095, 1.363, -7.236], [-8.351, 4.429, -5.22], [-6.264, 8.96, -5.22], [-4.176, 4.429, -5.22], [-6.264, 3.055, -5.22], [-8.351, 10.334, -5.22], [2.088, 3.055, -5.22], [0.0, 4.429, -5.22], [-2.088, 3.055, -5.22], [-8.351, 5.803, -3.132], [-6.264, 7.381, -3.132], [-4.176, 5.803, -3.132], [-2.088, 7.381, -3.132], [-8.351, 11.708, -3.132], [-10.439, 7.381, -3.132], [0.0, 5.803, -3.132], [-2.088, 1.476, -3.132], [-8.351, 4.429, -1.044], [-6.264, 8.96, -1.044], [-4.176, 4.429, -1.044], [-6.264, 3.055, -1.044], [-8.351, 10.334, -1.044], [2.088, 3.055, -1.044], [0.0, 4.429, -1.044], [-2.088, 3.055, -1.044], [-8.351, 5.803, 1.044], [-6.264, 7.381, 1.044], [-4.176, 5.803, 1.044], [-2.088, 7.381, 1.044], [-8.351, 11.708, 1.044], [-10.439, 7.381, 1.044], [0.0, 5.803, 1.044], [-2.088, 1.476, 1.044], [-8.351, 4.429, 3.132], [-6.264, 8.96, 3.132], [-4.176, 4.429, 3.132], [-6.264, 3.055, 3.132], [-8.351, 10.334, 3.132], [2.088, 3.055, 3.132], [0.0, 4.429, 3.132], [-2.088, 3.055, 3.132], [-8.351, 5.803, 5.22], [-6.264, 7.381, 5.22], [-4.176, 5.803, 5.22], [-2.088, 7.381, 5.22], [-8.351, 11.708, 5.22], [-10.439, 7.381, 5.22], [0.0, 5.803, 5.22], [-2.088, 1.476, 5.22], [-8.226, 4.412, 7.187], [0.016, 4.425, 7.238], [-8.422, 10.22, 7.242], [-4.142, 4.463, 7.324], [-6.224, 9.063, 7.219], [-2.103, 3.031, 7.336], [-10.526, 8.866, 7.343], [-1.968, 8.892, 7.379], [-7.943, 5.811, 9.226], [-6.108, 7.63, 9.456], [-4.097, 5.688, 9.528], [-1.596, 7.122, 9.566], [0.273, 5.057, 9.671], [-8.737, 10.21, 9.709], [-1.72, 2.808, 9.721], [1.616, 2.592, 9.748], [-10.486, 5.836, 9.879], [-7.438, 3.652, 10.294], [-7.975, 7.786, 11.819], [2.172, 4.154, 11.877], [-5.668, 5.403, 11.895], [-2.777, 5.834, 11.937], [-0.604, 3.619, 11.95], [0.071, 6.495, 11.974], [-1.128, 0.853, 12.074], [-5.044, 8.178, 12.007], [-7.415, 10.481, 12.121], [-8.658, 5.06, 12.101], [-2.072, 8.525, 12.203], [-10.85, 7.366, 12.229], [-3.55, 3.304, 12.248], [-6.835, 6.585, 14.245], [-3.943, 7.014, 14.316], [-9.112, 8.872, 14.305], [-6.209, 9.292, 14.342], [1.155, 5.251, 14.376], [-1.728, 4.754, 14.375], [-2.384, 2.059, 14.428], [-7.495, 3.852, 14.391], [-4.657, 4.345, 14.428], [-9.743, 6.129, 14.417], [-1.059, 7.443, 14.484], [0.49, 2.546, 14.447], [-8.444, 11.574, 14.513], [-5.096, 8.168, 16.737], [-8.623, 4.981, 16.763], [-7.329, 10.405, 16.786], [-7.975, 7.695, 16.718], [-10.868, 7.254, 16.772], [-1.249, 0.9, 16.784], [0.046, 6.35, 16.772], [2.298, 4.073, 16.742], [-0.614, 3.633, 16.746], [-3.513, 3.188, 16.779], [-2.222, 8.639, 16.792], [-2.862, 5.911, 16.744], [-5.759, 5.468, 16.76], [-6.218, 9.29, 19.14], [-9.748, 6.119, 19.134], [-8.472, 11.569, 19.139], [-9.11, 8.841, 19.136], [0.528, 2.491, 19.129], [-2.379, 2.042, 19.147], [-1.094, 7.49, 19.166], [1.158, 5.214, 19.145], [-1.736, 4.771, 19.14], [-4.627, 4.309, 19.152], [-7.507, 3.841, 19.16], [-3.98, 7.027, 19.149], [-6.87, 6.571, 19.138]]}, "structure_relaxed_in_r2scan": {"lattice_angstrom": [[4.176, 5.905, 0.0], [-12.527, 5.905, 0.0], [3.179, -0.278, 37.759]], "species": ["Ta", "Ta", "Ta", "Ta", "Ta", "Ta", "Ta", "Ta", "Ta", "Ta", "Ta", "Ta", "Ta", "Ta", "Ta", "Ta", "Ta", "Ta", "Ta", "Ta", "Ta", "Ta", "Ta", "Ta", "Ta", "Ta", "As", "As", "Ga", "Ga", "Ga", "Sb", "Sb", "Ga", "Sb", "Sb", "As", "As", "As", "As", "Ga", "Ga", "Ga", "Ga", "Ga", "Ga", "Ga", "Ga", "Sb", "Sb", "Sb", "Sb", "As", "Ga", "As", "Ga", "As", "Ga", "As", "Ga", "Ga", "Sb", "Ga", "Sb", "Ga", "Sb", "Ga", "Sb", "As", "Ga", "As", "Ga", "As", "Ga", "As", "Ga", "Ga", "Sb", "Ga", "Sb", "Ga", "Sb", "Ga", "Sb", "As", "Ga", "As", "Ga", "As", "Ga", "As", "Ga", "Ga", "Sb", "Ga", "Sb", "Ga", "Sb", "Ga", "Sb", "As", "As", "As", "As", "Ga", "Ga", "Ga", "Ga", "Ga", "Sb", "Ga", "Sb", "Ga", "Ga", "Ga", "Ga", "Sb", "As", "Ta", "Ta", "Ta", "Ta", "Ta", "Ta", "Sb", "Ta", "Ta", "Ta", "Ta", "Ta", "As", "Ta", "Ta", "Ta", "Ta", "Ta", "Ta", "Ta", "Ta", "Ta", "Ta", "Ta", "Ta", "Ta", "Ta", "Ta", "Ta", "Ta", "Ta", "Ta", "Ta", "Ta", "Ta", "Ta", "Ta", "Ta", "Ta", "Ta", "Ta", "Ta", "Ta", "Ta", "Ta", "Ta", "Ta", "Ta", "Ta", "Ta", "Ta", "Ta"], "cartesian_positions_angstrom": [[-3.752, 3.936, -16.297], [-0.221, 7.127, -16.232], [-2.496, 9.382, -16.318], [1.999, 4.856, -16.281], [-7.648, 11.18, -16.316], [-8.311, 8.438, -16.342], [-3.124, 6.657, -16.28], [-8.944, 5.708, -16.345], [-1.52, 1.684, -16.271], [-11.198, 8.018, -16.301], [-6.049, 6.209, -16.356], [-0.875, 4.399, -16.23], [-5.417, 8.891, -16.296], [-1.39, 8.361, -13.985], [-4.877, 5.102, -14.096], [-10.035, 6.795, -14.03], [-9.413, 9.614, -13.992], [3.783, 6.383, -13.99], [0.949, 5.972, -13.895], [-1.984, 5.613, -13.858], [-7.224, 7.337, -13.97], [-2.67, 2.899, -13.864], [-7.843, 4.621, -13.972], [-6.571, 10.046, -13.868], [-4.314, 7.808, -13.909], [0.266, 3.246, -13.836], [-0.01, 7.428, -11.911], [-5.976, 8.442, -11.846], [-8.286, 10.764, -11.744], [-3.472, 4.895, -11.704], [-9.389, 5.442, -11.714], [-2.806, 7.621, -11.57], [-6.297, 5.61, -11.759], [-0.407, 4.806, -11.708], [-10.325, 8.276, -11.716], [-1.172, 1.731, -11.651], [-4.041, 4.214, -9.394], [-8.55, 4.582, -9.37], [-8.333, 10.304, -9.302], [-0.066, 4.433, -9.276], [-6.267, 8.933, -9.367], [-2.223, 9.13, -9.444], [-1.96, 2.859, -9.272], [-10.473, 9.088, -9.236], [-4.122, 5.729, -7.357], [-8.3, 11.691, -7.262], [-0.087, 5.851, -7.258], [-8.378, 5.827, -7.26], [-6.231, 7.297, -7.342], [-2.142, 7.453, -7.37], [-10.444, 7.39, -7.282], [-2.076, 1.345, -7.215], [-8.351, 4.429, -5.22], [-6.264, 8.96, -5.22], [-4.176, 4.429, -5.22], [-6.264, 3.055, -5.22], [-8.351, 10.334, -5.22], [2.088, 3.055, -5.22], [0.0, 4.429, -5.22], [-2.088, 3.055, -5.22], [-8.351, 5.803, -3.132], [-6.264, 7.381, -3.132], [-4.176, 5.803, -3.132], [-2.088, 7.381, -3.132], [-8.351, 11.708, -3.132], [-10.439, 7.381, -3.132], [0.0, 5.803, -3.132], [-2.088, 1.476, -3.132], [-8.351, 4.429, -1.044], [-6.264, 8.96, -1.044], [-4.176, 4.429, -1.044], [-6.264, 3.055, -1.044], [-8.351, 10.334, -1.044], [2.088, 3.055, -1.044], [0.0, 4.429, -1.044], [-2.088, 3.055, -1.044], [-8.351, 5.803, 1.044], [-6.264, 7.381, 1.044], [-4.176, 5.803, 1.044], [-2.088, 7.381, 1.044], [-8.351, 11.708, 1.044], [-10.439, 7.381, 1.044], [0.0, 5.803, 1.044], [-2.088, 1.476, 1.044], [-8.351, 4.429, 3.132], [-6.264, 8.96, 3.132], [-4.176, 4.429, 3.132], [-6.264, 3.055, 3.132], [-8.351, 10.334, 3.132], [2.088, 3.055, 3.132], [0.0, 4.429, 3.132], [-2.088, 3.055, 3.132], [-8.351, 5.803, 5.22], [-6.264, 7.381, 5.22], [-4.176, 5.803, 5.22], [-2.088, 7.381, 5.22], [-8.351, 11.708, 5.22], [-10.439, 7.381, 5.22], [0.0, 5.803, 5.22], [-2.088, 1.476, 5.22], [-8.21, 4.394, 7.171], [0.012, 4.43, 7.266], [-8.424, 10.23, 7.249], [-4.135, 4.466, 7.323], [-6.224, 9.071, 7.225], [-2.1, 3.004, 7.358], [-10.526, 8.854, 7.344], [-1.955, 8.876, 7.392], [-7.932, 5.765, 9.225], [-6.165, 7.64, 9.463], [-4.112, 5.64, 9.545], [-1.553, 7.11, 9.591], [0.421, 5.054, 9.694], [-8.716, 10.166, 9.722], [-1.689, 2.859, 9.74], [1.712, 2.572, 9.745], [-10.475, 5.831, 9.863], [-7.463, 3.63, 10.288], [-7.975, 7.799, 11.825], [2.11, 4.166, 11.855], [-5.701, 5.431, 11.895], [-2.81, 5.811, 11.923], [-0.7, 3.645, 12.023], [0.079, 6.483, 11.991], [-1.135, 0.857, 12.139], [-5.048, 8.177, 11.987], [-7.443, 10.469, 12.095], [-8.66, 5.085, 12.107], [-2.071, 8.527, 12.19], [-10.871, 7.366, 12.215], [-3.558, 3.258, 12.341], [-6.854, 6.598, 14.261], [-3.962, 7.045, 14.324], [-9.122, 8.848, 14.29], [-6.21, 9.32, 14.34], [1.153, 5.25, 14.375], [-1.752, 4.775, 14.39], [-2.378, 2.05, 14.504], [-7.496, 3.873, 14.406], [-4.664, 4.367, 14.471], [-9.744, 6.134, 14.418], [-1.059, 7.47, 14.449], [0.479, 2.532, 14.432], [-8.451, 11.539, 14.55], [-5.094, 8.21, 16.703], [-8.627, 5.016, 16.744], [-7.324, 10.428, 16.784], [-7.977, 7.736, 16.693], [-10.874, 7.271, 16.746], [-1.231, 0.9, 16.809], [0.057, 6.355, 16.736], [2.298, 4.088, 16.725], [-0.611, 3.622, 16.725], [-3.515, 3.199, 16.787], [-2.212, 8.655, 16.756], [-2.865, 5.919, 16.702], [-5.768, 5.496, 16.738], [-6.23, 9.332, 19.105], [-9.763, 6.166, 19.13], [-8.465, 11.609, 19.167], [-9.123, 8.892, 19.13], [0.544, 2.523, 19.128], [-2.356, 2.053, 19.144], [-1.073, 7.494, 19.114], [1.185, 5.231, 19.122], [-1.711, 4.784, 19.086], [-4.623, 4.307, 19.095], [-7.516, 3.857, 19.12], [-3.984, 7.037, 19.075], [-6.897, 6.602, 19.093]]}}], "notes_on_the_results": {"notes": ["in cell 1 the two interfaces together are rich in the semiconductor's anions, as the search could choose among a face's endings and add atoms; a real contact with fewer to draw on could have another barrier", "at electron barriers under 0.19 eV the Fermi level is inside r²SCAN's own conduction band, whose electrons may hold the barrier up", "the search could add or remove atoms at the chemical potentials given, as if from a reservoir, and the interface energy includes what that gained; had the two crystals been their only source, with pure elements left over or the alloy's proportions shifted, the same cells would give 0.79 J/m², or less if those elements reacted in turn"]}, "run_times": ["structure search with the learned potential PET-MAD, 3 runs (81 to 175 atoms): 455 to 999 s each on 16 vCPUs (AMD EPYC, Intel Xeon).", "r²SCAN relaxation in our DFT code (175 atoms): 372 s on 60 vCPUs (Intel Xeon).", "r²SCAN single point in our DFT code (175 atoms): 1,897 s on 60 vCPUs (Intel Xeon).", "r²SCAN relaxation in our DFT code, 2 runs (81 to 170 atoms): 159 to 686 s each on 16 vCPUs (AMD EPYC).", "r²SCAN single point in our DFT code (81 atoms): 127 s on 16 vCPUs (Intel Xeon).", "r²SCAN single point in our DFT code (170 atoms): 336 s on 60 vCPUs (Intel Xeon)."]}